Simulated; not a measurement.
{"formula": "C15H18O4S", "space_group": "P-1", "property": "electric field gradients and quadrupole couplings", "method": {"name": "r²SCAN+rVV10", "program": "dft", "known_error": "In our tests on 74 crystals, 83 quadrupole couplings of various elements lay typically 10% from the measured ones, and within 25% four times in five, though small ones can be far off."}, "notes": ["The gradients are for atoms at rest. Vzz is the tensor's principal value of largest size. A coupling is the size of eQVzz/h, for the isotope's tabulated quadrupole moment Q (Stone, IAEA, INDC(NDS)-0833, 2021). A site's number counts its element's sites in the structure's order.", "Our tests had no ²H. Where water or a CH₃, NH₃ or NH₄ group turns, a measured coupling is an average, and can be far smaller.", "The remaining notes are on the crystal's structure and ground state.", "In a crystal of molecules, the gap in r²SCAN+rVV10 was typically 35 to 45% narrower than by G₀W₀ in our tests."], "caution": "Some of these results are doubtful; see the notes after them.", "values": {"sites": {"C1": {"Vzz_1e21_V_per_m2": 1.98, "asymmetry": 0.04}, "C2": {"Vzz_1e21_V_per_m2": 2.79, "asymmetry": 0.23}, "C3": {"Vzz_1e21_V_per_m2": 2.27, "asymmetry": 0.26}, "C4": {"Vzz_1e21_V_per_m2": 2.5, "asymmetry": 0.01}, "C5": {"Vzz_1e21_V_per_m2": 0.69, "asymmetry": 0.85}, "C6": {"Vzz_1e21_V_per_m2": 1.89, "asymmetry": 0.74}, "C7": {"Vzz_1e21_V_per_m2": 2.47, "asymmetry": 0.27}, "C8": {"Vzz_1e21_V_per_m2": -3.49, "asymmetry": 0.85}, "C9": {"Vzz_1e21_V_per_m2": -0.98, "asymmetry": 0.97}, "C10": {"Vzz_1e21_V_per_m2": -3.31, "asymmetry": 0.56}, "C11": {"Vzz_1e21_V_per_m2": 3.48, "asymmetry": 0.91}, "C12": {"Vzz_1e21_V_per_m2": 0.8, "asymmetry": 0.51}, "C13": {"Vzz_1e21_V_per_m2": 0.6, "asymmetry": 0.41}, "C14": {"Vzz_1e21_V_per_m2": 5.29, "asymmetry": 0.15}, "C15": {"Vzz_1e21_V_per_m2": 1.28, "asymmetry": 0.94}, "H1": {"Vzz_1e21_V_per_m2": 2.79, "asymmetry": 0.02, "isotope": "2H", "quadrupole_coupling_size_MHz": 0.193, "highest_NQR_line_MHz": 0.146}, "H2": {"Vzz_1e21_V_per_m2": 2.78, "asymmetry": 0.07, "isotope": "2H", "quadrupole_coupling_size_MHz": 0.192, "highest_NQR_line_MHz": 0.147}, "H3": {"Vzz_1e21_V_per_m2": 2.81, "asymmetry": 0.08, "isotope": "2H", "quadrupole_coupling_size_MHz": 0.194, "highest_NQR_line_MHz": 0.149}, "H4": {"Vzz_1e21_V_per_m2": 2.72, "asymmetry": 0.03, "isotope": "2H", "quadrupole_coupling_size_MHz": 0.188, "highest_NQR_line_MHz": 0.143}, "H5": {"Vzz_1e21_V_per_m2": 2.79, "asymmetry": 0.03, "isotope": "2H", "quadrupole_coupling_size_MHz": 0.193, "highest_NQR_line_MHz": 0.146}, "H6": {"Vzz_1e21_V_per_m2": 2.8, "asymmetry": 0.03, "isotope": "2H", "quadrupole_coupling_size_MHz": 0.193, "highest_NQR_line_MHz": 0.146}, "H7": {"Vzz_1e21_V_per_m2": 2.72, "asymmetry": 0.03, "isotope": "2H", "quadrupole_coupling_size_MHz": 0.188, "highest_NQR_line_MHz": 0.143}, "H8": {"Vzz_1e21_V_per_m2": 2.87, "asymmetry": 0.07, "isotope": "2H", "quadrupole_coupling_size_MHz": 0.198, "highest_NQR_line_MHz": 0.152}, "H9": {"Vzz_1e21_V_per_m2": 2.8, "asymmetry": 0.03, "isotope": "2H", "quadrupole_coupling_size_MHz": 0.194, "highest_NQR_line_MHz": 0.147}, "H10": {"Vzz_1e21_V_per_m2": 2.81, "asymmetry": 0.03, "isotope": "2H", "quadrupole_coupling_size_MHz": 0.194, "highest_NQR_line_MHz": 0.147}, "H11": {"Vzz_1e21_V_per_m2": 2.63, "asymmetry": 0.07, "isotope": "2H", "quadrupole_coupling_size_MHz": 0.182, "highest_NQR_line_MHz": 0.14}, "H12": {"Vzz_1e21_V_per_m2": 2.88, "asymmetry": 0.02, "isotope": "2H", "quadrupole_coupling_size_MHz": 0.199, "highest_NQR_line_MHz": 0.15}, "H13": {"Vzz_1e21_V_per_m2": 2.71, "asymmetry": 0.03, "isotope": "2H", "quadrupole_coupling_size_MHz": 0.187, "highest_NQR_line_MHz": 0.142}, "H14": {"Vzz_1e21_V_per_m2": 2.82, "asymmetry": 0.03, "isotope": "2H", "quadrupole_coupling_size_MHz": 0.195, "highest_NQR_line_MHz": 0.148}, "H15": {"Vzz_1e21_V_per_m2": 2.7, "asymmetry": 0.06, "isotope": "2H", "quadrupole_coupling_size_MHz": 0.187, "highest_NQR_line_MHz": 0.143}, "H16": {"Vzz_1e21_V_per_m2": 2.56, "asymmetry": 0.03, "isotope": "2H", "quadrupole_coupling_size_MHz": 0.177, "highest_NQR_line_MHz": 0.134}, "H17": {"Vzz_1e21_V_per_m2": 2.82, "asymmetry": 0.03, "isotope": "2H", "quadrupole_coupling_size_MHz": 0.195, "highest_NQR_line_MHz": 0.148}, "H18": {"Vzz_1e21_V_per_m2": 2.8, "asymmetry": 0.05, "isotope": "2H", "quadrupole_coupling_size_MHz": 0.193, "highest_NQR_line_MHz": 0.147}, "O1": {"Vzz_1e21_V_per_m2": -15.0, "asymmetry": 0.01, "Vzz_axis": "at 89° to its shortest bond (to C)", "isotope": "17O", "quadrupole_coupling_size_MHz": 9.29, "highest_NQR_line_MHz": 2.79}, "O2": {"Vzz_1e21_V_per_m2": 16.4, "asymmetry": 0.27, "Vzz_axis": "towards a neighbouring S", "isotope": "17O", "quadrupole_coupling_size_MHz": 10.2, "highest_NQR_line_MHz": 3.01}, "O3": {"Vzz_1e21_V_per_m2": 14.0, "asymmetry": 0.33, "Vzz_axis": "at 35° to its shortest bond (to C)", "isotope": "17O", "quadrupole_coupling_size_MHz": 8.67, "highest_NQR_line_MHz": 2.55}, "O4": {"Vzz_1e21_V_per_m2": 14.8, "asymmetry": 0.33, "Vzz_axis": "at 31° to its shortest bond (to C)", "isotope": "17O", "quadrupole_coupling_size_MHz": 9.14, "highest_NQR_line_MHz": 2.69}, "S": {"Vzz_1e21_V_per_m2": -20.1, "asymmetry": 0.19, "isotope": "33S", "quadrupole_coupling_size_MHz": 33.7, "highest_NQR_line_MHz": 17.0}}}, "structure": {"cell": {"a": 8.111, "b": 9.47, "c": 10.32, "alpha": 72.41, "beta": 76.18, "gamma": 64.88}, "sites": [["C", "2i", -0.0012, 0.2918, 0.0582], ["C", "2i", 0.0284, 0.2028, 0.611], ["C", "2i", 0.0295, 0.9003, 0.2781], ["C", "2i", 0.044, 0.7466, 0.5137], ["C", "2i", 0.167, 0.2624, 0.6235], ["C", "2i", 0.1588, 0.9529, 0.2945], ["C", "2i", 0.1728, 0.797, 0.5319], ["C", "2i", 0.226, 0.9001, 0.4206], ["C", "2i", 0.2513, 0.0567, 0.2108], ["C", "2i", 0.3635, 0.0593, 0.2889], ["C", "2i", 0.3898, 0.325, 0.2483], ["C", "2i", 0.4164, 0.6461, 0.0922], ["C", "2i", 0.4253, 0.4087, 0.7074], ["C", "2i", 0.4362, 0.5617, 0.2405], ["C", "2i", 0.4878, 0.1453, 0.2613], ["H", "2i", 0.0172, 0.6331, 0.8741], ["H", "2i", 0.0241, 0.0639, 0.8187], ["H", "2i", -0.0054, 0.6681, 0.5989], ["H", "2i", 0.0345, 0.6358, 0.0437], ["H", "2i", 0.0849, 0.7803, 0.8993], ["H", "2i", 0.109, 0.3929, 0.6077], ["H", "2i", 0.2132, 0.2103, 0.7244], ["H", "2i", 0.2283, 0.7585, 0.6278], ["H", "2i", 0.2873, 0.2317, 0.5464], ["H", "2i", 0.2893, 0.456, 0.7646], ["H", "2i", 0.3034, 0.5947, 0.3043], ["H", "2i", 0.3241, 0.6174, 0.053], ["H", "2i", 0.3614, 0.7755, 0.0819], ["H", "2i", 0.4159, 0.4634, 0.5987], ["H", "2i", 0.4222, 0.9053, 0.6589], ["H", "2i", 0.4232, 0.8729, 0.8356], ["H", "2i", 0.4646, 0.28, 0.7235], ["H", "2i", 0.4493, 0.3878, 0.9696], ["O", "2i", 0.2305, 0.4019, 0.2303], ["O", "2i", 0.2511, 0.0488, 0.9576], ["O", "2i", 0.3498, 0.9652, 0.4173], ["O", "2i", 0.4936, 0.6132, 0.7443], ["S", "2i", 0.2379, 0.1616, 0.0388]], "relaxed_in": "r²SCAN+rVV10", "starting_structure": "a measured one from the Crystallography Open Database"}, "ground_state": {"method": "r²SCAN+rVV10", "program": "dft", "energy_above_hull_meV_per_atom": 178, "magnetic_order": "none"}, "notes_on_the_results": {"notes": ["By Löwdin's projections, O1's p orbital along the axis of Vzz holds 1.82 electrons, and the two across it 1.48 each on average; O2's p orbital along the axis of Vzz holds 1.37 electrons, and the two across it 1.81 each on average; O4's p orbital along the axis of Vzz holds 1.28 electrons, and the two across it 1.71 each on average. These counts move charge from anions to cations, so they compare only between sites with like neighbours, and to about 0.03 electron. In our tests such counts followed large changes of a gradient, but not always those of about 10%.", "Where the asymmetry is near 1, Vzz's sign and axis say little.", "The remaining notes are on the crystal's structure and ground state.", "Its volume ends 8% smaller than in the measured structure from which it began. The calculation leaves out thermal and zero-point expansion."]}, "run_times": {"this_property": ["r²SCAN+rVV10 single point with electric field gradients (76 atoms, 60 k-points): 44 s on 16 vCPUs (Intel Xeon).", "r²SCAN+rVV10 single point (76 atoms, 60 k-points): 42 s on 16 vCPUs (Intel Xeon).", "Together these used 23 vCPU-minutes."]}}